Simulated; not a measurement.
{"formula": "C5H4O4", "space_group": "Cmcm", "property": "electronic permittivity and Born charges", "method": {"name": "HSE06 perturbation theory, with the ions held, on the structure from r²SCAN+rVV10", "program": "dft", "known_error": "In our tests of HSE06 on 19 crystals without moments, the electronic permittivity was typically 2% from the measured one, and at worst 35% too low, but no tested crystal was molecular or hydrogen-bonded."}, "notes": ["The indices and the reflectance, at normal incidence, hold well below the gap and above the vibrations, and the polarisability is by Clausius and Mossotti's relation. A single permittivity is a mean over directions, and the single index and the reflectance follow from the mean electronic permittivity. The principal indices are listed lowest first, and the birefringence is their spread.", "Tensors have x along a and y in the plane of a and b, and a Born tensor is that of the atom at its site's listed position, with a row for each direction of the field. An element's sites are numbered in the structure's order.", "The structure's stability wasn't tested in HSE06.", "The remaining notes are on the crystal's structure and ground state.", "In a crystal of molecules, the gap in r²SCAN+rVV10 was typically 35 to 45% narrower than by G₀W₀ in our tests."], "structure": {"cell": {"a": 9.674, "b": 8.931, "c": 5.89}, "sites": [["C", "4c", 0, 0.1846, 0.25], ["C", "8f", 0, 0.3357, 0.126], ["C", "8g", 0.1209, 0.0881, 0.25], ["H", "16h", 0.0955, 0.3582, 0.0364], ["O", "8g", 0.076, 0.9405, 0.25], ["O", "8g", 0.2428, 0.1114, 0.25]], "relaxed_in": "r²SCAN+rVV10", "starting_structure": "a measured one from the Crystallography Open Database"}, "values": {"electronic_permittivity": 2.4, "refractive_index": 1.55, "principal_refractive_indices": [1.434, 1.573, 1.637], "birefringence": 0.203, "reflectance_below_the_gap": 0.047, "electronic_polarisability_Å3_per_formula_unit": 9.68, "electronic_permittivity_tensor": [[2.68, 0, 0], [0, 2.48, 0], [0, 0, 2.06]], "born_charges_e": [{"site": "C1", "mean": -0.81, "tensor": [[-0.77, 0, 0], [0, -1.62, 0], [0, 0, -0.05]]}, {"site": "C2", "mean": 0.21, "tensor": [[-0.05, 0, 0], [0, 0.63, 0.37], [0, -0.07, 0.04]]}, {"site": "C3", "mean": 1.56, "tensor": [[2.41, 0.64, 0], [-0.27, 1.72, 0], [0, 0, 0.55]]}, {"site": "H", "mean": 0.13, "tensor": [[0.17, 0.05, -0.09], [0.05, 0.08, 0.03], [-0.03, 0, 0.13]]}, {"site": "O1", "mean": -0.55, "tensor": [[-0.38, -0.74, 0], [0.06, -1.01, 0], [0, 0, -0.26]]}, {"site": "O2", "mean": -1.06, "tensor": [[-1.93, -0.28, 0], [-0.05, -0.7, 0], [0, 0, -0.56]]}]}, "ground_state": {"method": "r²SCAN+rVV10", "program": "dft", "energy_above_hull_meV_per_atom": 450, "magnetic_order": "none"}, "notes_on_the_results": {"notes": ["The remaining notes are on the crystal's structure and ground state.", "Its volume ends 6% smaller than in the measured structure from which it began. The calculation leaves out thermal and zero-point expansion."]}, "run_times": {"this_property": ["HSE06 single point (26 atoms, 16 k-points): 25 s on 16 vCPUs (Intel Xeon).", "HSE06 DFPT permittivity and Born charges with their ground state (26 atoms, 16 k-points): 6.0 min on 16 vCPUs (AMD EPYC).", "Together these used 1.7 vCPU-hours."]}}